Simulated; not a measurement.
{"formula": "K2CaNiF6", "space_group": "Fm-3m", "property": "electric field gradients and quadrupole couplings", "method": {"name": "r²SCAN+U (U = 2.4 eV on Ni)", "program": "dft", "known_error": "In our tests on 74 crystals, none a known magnet or with a U, 83 quadrupole couplings lay typically 10% from the measured ones, but small ones can be far off, and in four salts with nearly degenerate d orbitals Fe's Mössbauer splittings were mostly 1.6 to 3 times too large."}, "notes": ["The gradients are for atoms at rest. Vzz is the tensor's principal value of largest size.", "The gradients are those of the magnetic state, whose order, uneven filling of the orbitals or slight distortion can give a site a gradient or an asymmetry that the structure's symmetry forbids. Where it makes a site's atoms differ, the largest is given.", "The remaining notes are on the crystal's structure and ground state.", "In our tests on five chlorides and bromides, the gap in r²SCAN with a U was up to 1.5 eV too narrow. We have tested no fluoride, whose gap may be several eV too narrow.", "r²SCAN+U can choose the wrong magnetic order, or give one to a crystal that really has none."], "caution": "The crystal's structure or ground state is in some doubt; see the notes after the results.", "structure": {"cell": {"a": 8.407}, "sites": [["K", "8c", 0.25, 0.25, 0.25], ["Ca", "4a", 0, 0, 0], ["Ni", "4b", 0.5, 0.5, 0.5], ["F", "24e", 0.262, 0, 0]], "relaxed_in": "r²SCAN+U (U = 2.4 eV on Ni)", "starting_structure": "a calculated one from the Alexandria database"}, "values": {"sites": {"K": {"Vzz_1e21_V_per_m2": 0.0}, "Ca": {"Vzz_1e21_V_per_m2": 0.0}, "Ni": {"Vzz_1e21_V_per_m2": 0.0}, "F": {"Vzz_1e21_V_per_m2": 5.04, "asymmetry": 0.0, "Vzz_axis": "along ⟨100⟩ (along its bonds to Ca and Ni)"}}}, "ground_state": {"method": "r²SCAN+U", "program": "dft", "energy_above_hull_meV_per_atom": 21, "magnetic_order": "antiferromagnetic", "kind_of_order_is_decided_in_this_method": false}, "notes_on_the_results": {"notes": ["Among the atoms of F, Vzz lies along 3 different directions.", "By Löwdin's projections, F's p orbital along the axis of Vzz holds 1.86 electrons, and the two across it 1.94 each on average. These counts move charge from anions to cations, so they compare only between sites with like neighbours, and to about 0.03 electron. In our tests an imbalance of under 0.2 electron followed the gradient poorly.", "The remaining notes are on the crystal's structure and ground state.", "The magnetic order is undecided, since the lowest states are too close to rank with confidence.", "The gap depends on the order: in r²SCAN+U and on the same k-points, another state, with a net moment of 2.0 μB per formula unit, has a gap that is 0.11 eV narrower."]}, "run_times": {"this_property": ["r²SCAN+U single point with electric field gradients (20 atoms, 256 k-points, spin-polarised): 38 s on 16 vCPUs (Intel Xeon).", "r²SCAN+U single point (20 atoms, 256 k-points, spin-polarised): 42 s on 16 vCPUs (Intel Xeon).", "Together these used 21 vCPU-minutes."]}}